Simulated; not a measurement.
{"formula": "Fe3Ni3Ga2", "space_group": "Pmmm", "property": "band gap", "method": {"name": "HSE06, without phonons or spin–orbit coupling", "program": "dft", "known_error": "In our tests HSE06 closed several narrow gaps, of up to 0.3 eV, and an optical one of 0.75 eV. A zero can also be false where the real crystal has a lower symmetry."}, "notes": ["The remaining notes are on the crystal's structure and ground state.", "r²SCAN puts the magnetic metals Cr, Fe and Co too low in energy beside many of their compounds, so one that has been made can seem unstable, most of all where that element is among its competing phases.", "r²SCAN can give a metal moments that are too large, or that the real one lacks, and can choose the wrong order."], "structure": {"cell": {"a": 3.631, "b": 3.725, "c": 6.963}, "sites": [["Fe", "1a", 0, 0, 0], ["Fe", "2s", 0.5, 0, 0.2477], ["Ni", "1c", 0, 0, 0.5], ["Ni", "1f", 0.5, 0.5, 0], ["Ni", "1h", 0.5, 0.5, 0.5], ["Ga", "2r", 0, 0.5, 0.2587]], "relaxed_in": "r²SCAN", "starting_structure": "a calculated one from the Alexandria database"}, "values": {"band_gap_eV": 0.0}, "ground_state": {"method": "r²SCAN", "program": "dft", "energy_above_hull_meV_per_atom": 50, "band_gap_eV": 0.0, "magnetic_order": "antiferromagnetic"}, "run_times": {"this_property": ["HSE06 single point with band energies (16 atoms, 96 k-points, bands at 6 k-points, spin-polarised): 12 min on 16 vCPUs (AMD EPYC).", "HSE06 single point (16 atoms, 96 k-points, spin-polarised): 2.0 min on 16 vCPUs (AMD EPYC).", "Together these used 3.7 vCPU-hours."]}}